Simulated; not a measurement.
{"formula": "CaEu2OsO6", "space_group": "P2_1/c", "property": "magnetic ground state among collinear orders", "method": {"name": "r²SCAN", "program": "dft", "known_error": "On compounds whose moments are Eu's in our tests, it told rightly whether a magnet has a net moment or is an antiferromagnet in 40 of 65, gave a net moment to 25 of the 51 antiferromagnets, and gave moments to all 6 that have no magnetic order. Its competing phases and elements may have used any of our builds. Put on one zero, their energies agreed within 0.13 meV per atom in nine of ten, but about one magnetic run in fifty ended in another state."}, "notes": ["The moments are spins alone, and a site's is that within a sphere whose radius is about 0.4 of its atom's shortest bond. That holds only a third to three quarters of a 4d or 5d ion's spin.", "A label such as O1 counts that element's sites, in the structure's order.", "The values with spin–orbit coupling rest on a further run, with no atom moved and the spins started along c. All the others leave it out.", "The polarisation is averaged over about 0.1 eV.", "r²SCAN can make the volume of a compound of divalent Eu 5% too small. It also binds trivalent Eu too weakly, by about 0.6 eV for each Eu atom beyond its usual error, in our test against measurement.", "The magnetic orders were compared without spin–orbit coupling, which is strong on Os, and can change which is lowest.", "r²SCAN can give a metal moments that are too large, or that the real one lacks, and can choose the wrong order."], "caution": "Some of these results are doubtful; see the notes after them.", "values": {"magnetic_order": "ferrimagnetic", "kind_of_order_is_decided_in_this_method": false, "net_moment_μB_per_formula_unit": 10.0, "magnetisation_T": 0.87, "site_moments_μB": {"Eu": 6.3, "Os": -1.37, "O1": -0.13, "O2": -0.15, "O3": -0.14}, "spin_polarisation_at_fermi_level_percent": 100, "whole_band_gap_of_the_insulating_spin_eV": 3.9, "with_spin_orbit": {"sizes_of_spin_moments_μB": {"Eu": 6.27, "Os": 1.33}, "net_spin_moment_μB_per_formula_unit": 10.05}, "without_it_on_the_same_k_points": {"sizes_of_spin_moments_μB": {"Eu": 6.3, "Os": 1.37}, "net_spin_moment_μB_per_formula_unit": 10.0}, "list_of_orders": [{"order": "the ground state's order (spins opposed in none of the Os–Os pairs at 5.63 Å, none at 5.74 Å, none of the Eu–Eu pairs at 3.97 Å and all of the Eu–Os pairs at 3.31 Å)", "energy_meV_per_magnetic_atom": -16.5}, {"order": "spins opposed in all of the Os–Os pairs at 5.63 Å, half at 5.74 Å, all of the Eu–Eu pairs at 3.97 Å and all of the Eu–Os pairs at 3.31 Å", "energy_meV_per_magnetic_atom": -15.9}, {"order": "spins opposed in all of the Os–Os pairs at 5.63 Å, half at 5.74 Å, none of the Eu–Eu pairs at 3.97 Å and all of the Eu–Os pairs at 3.31 Å", "energy_meV_per_magnetic_atom": -15.1}, {"order": "parallel spins", "energy_meV_per_magnetic_atom": 0}]}, "structure": {"cell": {"a": 5.603, "b": 5.896, "c": 9.829, "beta": 124.87}, "sites": [["Ca", "2a", 0, 0, 0], ["Eu", "4e", 0.2624, 0.0604, 0.7471], ["Os", "2d", 0.5, 0, 0.5], ["O", "4e", 0.1592, 0.0461, 0.2696], ["O", "4e", 0.262, 0.6786, 0.0502], ["O", "4e", 0.3917, 0.2187, 0.0633]], "relaxed_in": "r²SCAN", "starting_structure": "a guess, made by putting other elements into another crystal's structure, and relaxing or resizing it with learned potentials"}, "ground_state": {"method": "r²SCAN", "program": "dft", "energy_above_hull_meV_per_atom": 0}, "notes_on_the_results": {"notes": ["By their coarse meshes of k-points, the list's energies can be several meV off.", "Its Eu has a moment of about 6 μB, which marks it as trivalent, or nearly so. The real trivalent ion has no moment in its ground state, since its orbital moment, which is left out here, cancels its spin. r²SCAN also puts its one empty majority-spin 4f level at or just above the Fermi level, which closes any real gap or makes it far too narrow.", "The magnetic order is undecided, since the lowest states are too close to rank with confidence. One of them has opposed spins and no net moment, and the values are for another. Spins are opposed in all of the Eu–Os pairs at 3.30 Å and in all at 3.39 Å.", "This is the lowest state found from 19 collinear starts. The list's distances and energies, per Eu or Os atom, are from rougher runs with fewer k-points, on the structure relaxed from parallel spins. With the two compared states relaxed and with the full k-points, this state lies 21 meV per Eu or Os atom below parallel spins. The list leaves out further states, from −13.4 up.", "It is a half-metal, with its gap in the minority spin. r²SCAN puts europium's filled 4f states too high, which often closes a gap, and then makes its magnetic order and spin polarisation unreliable. In that functional the crystal's electrons nearly fill whole bands, so the real one may well be a semiconductor."]}}